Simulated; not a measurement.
{"formula": "Ca2ScPt4Ge3", "space_group": "P-4m2", "property": "relaxed structure and formation energy", "method": {"name": "r²SCAN", "program": "our DFT code", "known_error": "On alloys and other crystals with few anions or none in our tests, it missed measured formation enthalpies by 0.05 eV per atom and volumes by 1.5% on average. Its competing phases and elements may have used any of our builds. Put on one zero, their energies agreed within 0.13 meV per atom in nine of ten, but about one magnetic run in fifty ended in another state."}, "notes": ["A learned potential took the relaxation's first steps, and DFT finished it. No distortion of lower symmetry was looked for, except any that an order of spins or orbitals brings, so the crystal may be unstable against one.", "The values with spin–orbit coupling rest on a further run, with no atom moved. All the others leave it out. In our tests on six compounds, our DFT code and VASP differed by 0.01 eV per atom on average in the coupling's effect on the formation energy.", "The hull is built from a list of measured and predicted phases of these elements, in the same method. Most of those were relaxed by a learned potential and then loosely by DFT, which in a few left the potential's cell as it was.", "In our tests the cohesive energies of 22 transition metals missed by 0.4 eV per atom on average, and a compound carries its elements' errors in proportion.", "The states at the Fermi level are averaged over about 0.1 eV.", "A label such as Pt1 counts that element's sites, in the structure's order.", "The formation energy is relative to fcc Ca, hcp Sc (ferromagnetic in r²SCAN, unlike the real metal; the moments lower that metal by about 40 meV per Sc atom), fcc Pt and diamond Ge.", "Our list of phases has no other structure of this formula, so none was compared."], "structure": {"cell": {"a": 4.163, "c": 11.052}, "sites": [["Ca", "2g", 0, 0.5, 0.2636], ["Sc", "1a", 0, 0, 0], ["Pt", "1c", 0.5, 0.5, 0.5], ["Pt", "1d", 0, 0, 0.5], ["Pt", "2g", 0, 0.5, 0.8508], ["Ge", "1b", 0.5, 0.5, 0], ["Ge", "2g", 0, 0.5, 0.6311]], "relaxed_in": "r²SCAN", "before_relaxation": {"source": "a calculated one from the Alexandria database", "space_group": "P-4m2", "cell": {"a": 4.187, "c": 11.182}, "sites": [["Ca", "2g", 0, 0.5, 0.2633], ["Sc", "1a", 0, 0, 0], ["Pt", "1c", 0.5, 0.5, 0.5], ["Pt", "1d", 0, 0, 0.5], ["Pt", "2g", 0, 0.5, 0.8509], ["Ge", "1b", 0.5, 0.5, 0], ["Ge", "2g", 0, 0.5, 0.6311]]}}, "values": {"formation_energy_eV_per_atom": -0.959, "energy_above_hull_meV_per_atom": 58, "cohesive_energy_eV_per_atom": 5.21, "band_gap_eV": 0.0, "states_at_fermi_level_per_eV_per_atom": 0.56, "unenhanced_sommerfeld_coefficient_mJ_per_K2_per_mol_of_atoms": 1.33, "density_g_per_cm3": 9.74, "volume_Å3_per_atom": 19.15, "magnetic_order": "none", "formation_energy_with_spin_orbit_eV_per_atom": -0.941, "band_gap_with_spin_orbit_eV": 0.0, "states_at_fermi_level_with_spin_orbit_per_eV_per_atom": 0.55, "dimensions_of_bonding": 3, "is_polar": false, "nearest_neighbours_Å": {"Pt–Ge": 2.43, "Sc–Pt": 2.66, "Ca–Ge": 3.17}, "neighbours": {"Ca": "6 Ge (4 at 3.17 and 2 at 3.58 Å), 8 Pt (4 at 3.20 and 4 at 3.34 Å) and 2 Sc at 3.58 Å [1 more Ge at 4.06 Å]", "Sc": "4 Pt at 2.66 Å, 4 Ge at 2.94 Å and 4 Ca at 3.58 Å [distorted cuboctahedron]", "Pt1 and Pt2": "4 Ge at 2.54 Å, 4 Pt at 2.94 Å and 4 Ca at 3.34 Å", "Pt3": "3 Ge (1 at 2.43 and 2 at 2.66 Å), 2 Sc at 2.66 Å and 4 Ca at 3.20 Å", "Ge1": "4 Pt at 2.66 Å, 4 Sc at 2.94 Å and 4 Ca at 3.58 Å [distorted cuboctahedron]", "Ge2": "5 Pt (1 at 2.43 and 4 at 2.54 Å) and 4 Ca at 3.17 Å"}, "lowest_mixture_of_other_formulas": [{"formula": "CaPtGe", "space_group": "Pnma", "share_of_atoms": 0.45, "formation_energy_eV_per_atom": -0.979, "structure_is_from": "the Materials Project"}, {"formula": "Ca2ScPt7Ge3", "space_group": "I-4m2", "share_of_atoms": 0.325, "formation_energy_eV_per_atom": -0.979, "structure_is_by_analogy": true}, {"formula": "ScPtGe", "space_group": "Pnma", "share_of_atoms": 0.225, "formation_energy_eV_per_atom": -1.149, "structure_is_from": "the Materials Project"}], "energy_above_that_mixture_meV_per_atom": 58}, "notes_on_the_results": {"notes": ["No lower state came from starting with parallel or opposed spins."]}, "run_times": {"relaxation_and_ground_state": ["The learned potential PET-MAD, first guess at the structure, which DFT may not use (10 atoms): 15 s on 4 vCPUs (AMD EPYC).", "Our DFT code, r²SCAN single point, 9 runs (10 atoms): from 12 s (196 k-points, light settings) to 29 s (196 k-points, spin-polarised, light settings) on 4 vCPUs (AMD EPYC), summing to 3.0 min.", "Our DFT code, r²SCAN single point, 3 runs (20 atoms, spin-polarised, light settings): from 26 s (108 k-points) to 31 s (128 k-points) on 16 vCPUs (AMD EPYC), summing to 86 s.", "Our DFT code, r²SCAN relaxation (10 atoms, 196 k-points, 5 steps): 48 s on 4 vCPUs (AMD EPYC).", "Our DFT code, r²SCAN single point with band energies (10 atoms, 256 k-points, bands at 115 k-points): 17 s on 16 vCPUs (AMD EPYC).", "Our DFT code, r²SCAN single point with density of states (10 atoms, 147 k-points, 1,176-point k-mesh for the density of states): 14 s on 16 vCPUs (AMD EPYC).", "Our DFT code, r²SCAN+SOC single point with density of states (10 atoms, 147 k-points, 1,176-point k-mesh for the density of states): 48 s on 16 vCPUs (AMD EPYC).", "Together these used 60 vCPU-minutes."]}}